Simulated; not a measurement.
{"formula": "MnWO3", "space_group": "R-3", "property": "refractive index and optical absorption", "method": {"name": "r²SCAN+U by independent particles, moved to HSE06's gap, without excitons, local fields, phonons or spin–orbit coupling", "program": "dft", "known_error": "We have no test on magnets, and in our tests on 54 other crystals with direct gaps over 1.2 eV, it missed the refractive index measured below the gap by 3% on average."}, "notes": ["Those differ slightly, which adds to the error of any difference between the runs, and can by itself fail a check.", "In a magnet one shift for all transitions is crude, and those within an ion's own shell, which colour many such crystals, are missing. If p, d or f levels of W form a band edge, spin–orbit coupling mixes them, which can brighten a weak or forbidden transition, though not one that parity forbids, and can shrink the spread between polarisations.", "Spin–orbit coupling, which is left out, may change the gap and this spectrum.", "The onsets share the error of HSE06's gap. In our tests on 44 magnetic insulators of 3d metals, HSE06 missed the measured gap, mostly an edge of absorption, by 0.7 eV on average, and was usually too wide.", "The remaining notes are on the crystal's structure and ground state.", "The gap in r²SCAN+U may be too narrow, but a U on Mo or W can also open a gap in a crystal that is really a metal.", "The magnetic orders were compared without spin–orbit coupling, which is strong on W, and can change which is lowest.", "r²SCAN+U can choose the wrong magnetic order, or give one to a crystal that really has none."], "caution": "Some of these results are doubtful; see the notes after them.", "values": {"refractive_index_at_long_wavelengths": 2.52, "electronic_permittivity": 6.36, "refractive_index_at_589_nm": 2.06, "refractive_index_at_589_nm_by_polarisation": {"across c": 1.93, "along c": 2.3}, "birefringence_at_long_wavelengths": 0.294, "birefringence_at_589_nm": 0.371, "abbe_number": null, "onset_of_direct_absorption_at_1_per_μm_eV": 0.98, "onset_above_band_gap_eV": 0.34, "onset_of_direct_absorption_at_10_per_μm_eV": 1.6, "direct_absorption_at_589_nm_per_μm": 5.6, "efficiency_of_an_ideal_solar_cell_0.5_μm_thick_by_direct_absorption_percent": 16.4}, "structure": {"cell": {"a": 5.274, "c": 14.649}, "sites": [["Mn", "6c", 0, 0, 0.1366], ["W", "6c", 0, 0, 0.3445], ["O", "18f", 0.015, 0.3105, 0.2543]], "relaxed_in": "r²SCAN+U (U = 1.7 eV on Mn and 3 eV on W)", "starting_structure": "a calculated one from the Open Quantum Materials Database"}, "ground_state": {"method": "r²SCAN+U", "program": "dft", "energy_above_hull_meV_per_atom": 140, "magnetic_order": "ferrimagnetic"}, "notes_on_the_results": {"notes": ["Every transition is moved down by 0.61 eV, which makes the least direct gap 0.65 eV, as in HSE06. That is also its band gap, to within 0.02 eV.", "The transition across r²SCAN+U's least direct gap, at Γ, is weak: its Kane energy 2|p|²/m is 0.44 eV, as a mean over polarisations (0.66 across c and 0.00 along c). That is summed over the 2 transitions within about 0.03 eV of the lowest. No transition at that point up to 3.0 eV higher has a mean Kane energy of 1 eV.", "Direct absorption that is under 1 per μm, but can still matter in a thick piece, begins at the least direct gap of 0.65 eV.", "Some polarisation reaches 1 per μm at 0.81 eV, and at 1.28 eV all of them do, a spread of 0.47 eV. By axis, it is first reached at 0.81 eV across c and 1.28 eV along c.", "Up to 8 eV, the mean ε₂, smoothed, has peaks of 3.2 at 1.7 eV, 2.2 at 3.1 eV and 5.3 at 4.7 eV.", "Light of 589 nm lies above the direct gap, so the index there is the real part of a complex one, which we haven't tested and which can change fast with the wavelength. The mean index rises by 0.4158 from 656 to 486 nm, for an Abbe number of 2.5, which doesn't count, since the crystal absorbs at or near those wavelengths.", "Sunlight (AM1.5G) offers 61.1 mA/cm² above the band gap of 0.64 eV, of which a film 500 nm thick on a mirror, with no reflection at its front, absorbs 49.4. With only the radiative loss of a perfect absorber with that gap, a film's efficiency would be 16.4%.", "Where absorption is strong near so narrow a direct gap, a small error in that gap changes the index greatly, even at long wavelengths. So the index, the permittivity and any birefringence may be far off.", "HSE06 can hold up moments and open a false gap in a compound of a 4d or 5d metal that is really a metal, as many ruthenates and molybdates are.", "The remaining notes are on the crystal's structure and ground state.", "The lowest calculated mixture of competing phases rests on the fitted energy of W, with which that metal's compounds are usually off by 0.1 eV for each of its atoms, and seldom by over 0.3. Alloys and other metal-rich compounds of W are left out in r²SCAN+U, and one of them might lower the mixture.", "A U works against bonds between atoms of Mo or W, and favours moments in their place: in our tests with r²SCAN, it removed the pairs of MoO₂'s measured structure, and took the real La₂Mo₂O₇ from 9 to 67 meV per atom above the hull. Here such atoms have moments and lie near enough to bond, so those moments, the structure and any gap may be false, and the crystal may seem more stable than it is."]}, "run_times": {"this_property": ["HSE06 single point with band energies (10 atoms, 4×4×4 k-mesh, bands at 1 k-point, spin-polarised): 25 s on 16 vCPUs (AMD EPYC).", "PBEsol+U single point, 2 runs (10 atoms, 25 k-points, spin-polarised): 5 s each on 4 vCPUs (AMD EPYC).", "PBEsol+U search for the lowest filling of the orbitals (10 atoms, 25 k-points, spin-polarised, light settings): 23 s on 4 vCPUs (AMD EPYC).", "HSE06 single point with band energies (10 atoms, 4×4×4 k-mesh, bands at 1 k-point, spin-polarised): 41 s on 16 vCPUs (AMD EPYC).", "r²SCAN+U single point with independent-particle optics, 2 runs (10 atoms, 7×7×7 k-mesh, spin-polarised): 44 s (1 k-point for the optics, 34 empty bands) and 17 min (48 empty bands) on 4 vCPUs (AMD EPYC).", "Together these used 93 vCPU-minutes."]}}